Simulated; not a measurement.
{"material": "amorphous Y₀.₈Ba₀.₂O₁.₄ on 4H-SiC", "family": "amorphous insulators on GaN and silicon carbide", "design": {"channel": "4H-SiC", "host": "Y", "guest": "Ba", "share": 0.2, "nitrogen": 0}, "what": "one periodic stack of partly crystallised Y₀.₈Ba₀.₂O₁.₄ and 4H-SiC(0001), with two interfaces", "formula": "Ba7Y28C120H24O61Si120", "method": "Quenched from the melt with the learned potential PET-MAD, and partly relaxed in r²SCAN with the channel's inner planes held. The barriers use this stack's line-up, HSE06 edges for the channel, and dielectric-dependent PBE0 edges for the vibrating glass. The channel is two mirrored halves, whose backs are capped with hydrogen and face each other across a gap.", "check_against_measurements": {"summary": "Barriers for holes were compared with 18 photoemission values from three groups, mostly of simple oxides on GaN. A change of insulator within one group's values was 0.63 eV off, against 1.03 eV for predicting no change, but among the metal oxides alone it was hardly better than predicting no change. Barriers for electrons failed the same check (1.6 eV off, no better than no change), and oxynitrides, the interface's own dipole and the other properties are unchecked.", "properties": {"barrier for holes": {"bar": "missed, with an error in a change of 0.63 eV, where 0.5 was allowed and predicting no change gives 1.03", "least_change_taken_as_resolved": "0.65 eV"}}, "failed": {"barrier for electrons": "an error in a change of 1.63 eV, against a bar of 0.50 and 1.60 for predicting no change"}}, "known_limit": "Against 12 measured cases on GaN and SiC, ten of this method's conduction edges were within about 0.8 eV, as often high as low. MgO's was about 3 eV too low, and that of an oxide of Al and Ti 1.5 eV too high. So a change in the barrier for electrons between insulators was no better than predicting none.", "caveats": ["By our own rule, a cell is partly crystallised if its cations' strongest Bragg peak is over half a perfect crystal's. Glassy ones have 0.15 to 0.4 of it, and some lie between.", "The hybrid's gaps of these glasses can miss those of real films by about 2 eV either way. Silica's is 9.9 eV against a measured 8.9 (Afanas'ev and Stesmans, 2000), and MgO's barriers on GaN are 2.3 eV for holes and 0.1 for electrons, against a measured 1.2 and 2.8 (Supardan and colleagues, 2019)."], "quench_ps": 13.8, "partly_crystallised": true, "strongest_bragg_peak_of_the_cations": 0.571, "barriers_ev": {"electrons": -0.386, "holes": 2.546}, "r2scan_gap_at_one_k_point_ev": 1.568, "largest_force_left_ev_angstrom": 0.384, "structure_from_learned_potential": {"lattice_angstrom": [[9.228, 5.328, 0.0], [-9.228, 5.328, 0.0], [0.0, 0.0, 45.742]], "sites_fractional": [["Si", 0.9968, 0.4977, 0.6026], ["Si", 0.17, 0.8356, 0.6012], ["Si", 0.0013, 0.9981, 0.6009], ["Si", 0.1653, 0.3345, 0.5999], ["Si", 0.3393, 0.6716, 0.599], ["Si", 0.3351, 0.1712, 0.6013], ["Si", 0.4971, 0.5031, 0.6002], ["Si", 0.667, 0.8342, 0.5868], ["Si", 0.5053, 0.006, 0.5999], ["Si", 0.667, 0.3387, 0.6002], ["Si", 0.8318, 0.6693, 0.6004], ["Si", 0.8323, 0.1664, 0.5986], ["C", 0.1665, 0.6661, 0.5874], ["C", 0.336, 0.0035, 0.5866], ["C", 0.1664, 0.1665, 0.5865], ["C", 0.3325, 0.5014, 0.5854], ["C", 0.502, 0.8392, 0.5837], ["C", 0.4996, 0.3369, 0.5862], ["C", 0.6648, 0.6656, 0.5844], ["C", 0.8365, 0.0011, 0.5848], ["C", 0.6682, 0.1712, 0.5854], ["C", 0.8346, 0.5035, 0.5865], ["C", 0.0015, 0.8337, 0.5863], ["C", 0.9986, 0.334, 0.5859], ["Si", 0.1654, 0.6657, 0.5452], ["Si", 0.3336, 0.0012, 0.545], ["Si", 0.1672, 0.1664, 0.5449], ["Si", 0.3324, 0.4994, 0.5444], ["Si", 0.4987, 0.8344, 0.5425], ["Si", 0.4993, 0.3333, 0.5448], ["Si", 0.6661, 0.6646, 0.5429], ["Si", 0.8357, 0.0017, 0.5429], ["Si", 0.6667, 0.1683, 0.5443], ["Si", 0.8343, 0.5007, 0.545], ["Si", 0.0011, 0.8334, 0.5449], ["Si", 0.9998, 0.3345, 0.5446], ["C", 0.1667, 0.5, 0.5304], ["C", 0.3333, 0.8333, 0.5304], ["C", 0.1667, 1.0, 0.5304], ["C", 0.3333, 0.3333, 0.5304], ["C", 0.5, 0.6667, 0.5304], ["C", 0.5, 0.1667, 0.5304], ["C", 0.6667, 0.5, 0.5304], ["C", 0.8333, 0.8333, 0.5304], ["C", 0.6667, 1.0, 0.5304], ["C", 0.8333, 0.3333, 0.5304], ["C", 0.0, 0.6667, 0.5304], ["C", 0.0, 0.1667, 0.5304], ["Si", 0.1667, 0.5, 0.489], ["Si", 0.3333, 0.8333, 0.489], ["Si", 0.1667, 1.0, 0.489], ["Si", 0.3333, 0.3333, 0.489], ["Si", 0.5, 0.6667, 0.489], ["Si", 0.5, 0.1667, 0.489], ["Si", 0.6667, 0.5, 0.489], ["Si", 0.8333, 0.8333, 0.489], ["Si", 0.6667, 1.0, 0.489], ["Si", 0.8333, 0.3333, 0.489], ["Si", 0.0, 0.6667, 0.489], ["Si", 0.0, 0.1667, 0.489], ["C", 0.1667, 0.6667, 0.4752], ["C", 0.3333, 0.0, 0.4752], ["C", 0.1667, 0.1667, 0.4752], ["C", 0.3333, 0.5, 0.4752], ["C", 0.5, 0.8333, 0.4752], ["C", 0.5, 0.3333, 0.4752], ["C", 0.6667, 0.6667, 0.4752], ["C", 0.8333, 0.0, 0.4752], ["C", 0.6667, 0.1667, 0.4752], ["C", 0.8333, 0.5, 0.4752], ["C", 0.0, 0.8333, 0.4752], ["C", 0.0, 0.3333, 0.4752], ["Si", 0.1667, 0.6667, 0.434], ["Si", 0.3333, 0.0, 0.434], ["Si", 0.1667, 0.1667, 0.434], ["Si", 0.3333, 0.5, 0.434], ["Si", 0.5, 0.8333, 0.434], ["Si", 0.5, 0.3333, 0.434], ["Si", 0.6667, 0.6667, 0.434], ["Si", 0.8333, 0.0, 0.434], ["Si", 0.6667, 0.1667, 0.434], ["Si", 0.8333, 0.5, 0.434], ["Si", 0.0, 0.8333, 0.434], ["Si", 0.0, 0.3333, 0.434], ["C", 1.0, 0.5, 0.4203], ["C", 0.1667, 0.8333, 0.4203], ["C", 0.0, 0.0, 0.4203], ["C", 0.1667, 0.3333, 0.4203], ["C", 0.3333, 0.6667, 0.4203], ["C", 0.3333, 0.1667, 0.4203], ["C", 0.5, 0.5, 0.4203], ["C", 0.6667, 0.8333, 0.4203], ["C", 0.5, 1.0, 0.4203], ["C", 0.6667, 0.3333, 0.4203], ["C", 0.8333, 0.6667, 0.4203], ["C", 0.8333, 0.1667, 0.4203], ["Si", 1.0, 0.5, 0.3789], ["Si", 0.1667, 0.8333, 0.3789], ["Si", 0.0, 0.0, 0.3789], ["Si", 0.1667, 0.3333, 0.3789], ["Si", 0.3333, 0.6667, 0.3789], ["Si", 0.3333, 0.1667, 0.3789], ["Si", 0.5, 0.5, 0.3789], ["Si", 0.6667, 0.8333, 0.3789], ["Si", 0.5, 1.0, 0.3789], ["Si", 0.6667, 0.3333, 0.3789], ["Si", 0.8333, 0.6667, 0.3789], ["Si", 0.8333, 0.1667, 0.3789], ["C", 0.1667, 0.6667, 0.3651], ["C", 0.3333, 0.0, 0.3651], ["C", 0.1667, 0.1667, 0.3651], ["C", 0.3333, 0.5, 0.3651], ["C", 0.5, 0.8333, 0.3651], ["C", 0.5, 0.3333, 0.3651], ["C", 0.6667, 0.6667, 0.3651], ["C", 0.8333, 0.0, 0.3651], ["C", 0.6667, 0.1667, 0.3651], ["C", 0.8333, 0.5, 0.3651], ["C", 0.0, 0.8333, 0.3651], ["C", 0.0, 0.3333, 0.3651], ["H", 0.1667, 0.6667, 0.3417], ["H", 0.3333, 0.0, 0.3417], ["H", 0.1667, 0.1667, 0.3417], ["H", 0.3333, 0.5, 0.3417], ["H", 0.5, 0.8333, 0.3417], ["H", 0.5, 0.3333, 0.3417], ["H", 0.6667, 0.6667, 0.3417], ["H", 0.8333, 0.0, 0.3417], ["H", 0.6667, 0.1667, 0.3417], ["H", 0.8333, 0.5, 0.3417], ["H", 0.0, 0.8333, 0.3417], ["H", 0.0, 0.3333, 0.3417], ["Si", 0.0077, 0.5022, 0.0], ["Si", 0.1629, 0.8314, 0.0001], ["Si", 0.9954, 0.9965, 0.9997], ["Si", 0.1655, 0.3313, 0.0009], ["Si", 0.3346, 0.6703, 0.0], ["Si", 0.3358, 0.1674, 0.0], ["Si", 0.4999, 0.5006, 0.9992], ["Si", 0.6678, 0.8368, 0.9993], ["Si", 0.5027, 0.002, 0.999], ["Si", 0.6673, 0.3349, 0.0003], ["Si", 0.8311, 0.6602, 0.999], ["Si", 0.8364, 0.1752, 0.9985], ["C", 0.1691, 0.6696, 0.0142], ["C", 0.3333, 0.9994, 0.0128], ["C", 0.166, 0.1635, 0.0132], ["C", 0.3336, 0.5011, 0.0131], ["C", 0.5013, 0.8355, 0.0135], ["C", 0.4999, 0.3348, 0.0137], ["C", 0.6671, 0.667, 0.0127], ["C", 0.8337, 0.0042, 0.0129], ["C", 0.6666, 0.1678, 0.0133], ["C", 0.8368, 0.499, 0.0136], ["C", 0.9962, 0.8306, 0.0133], ["C", 0.0026, 0.3352, 0.0144], ["Si", 0.1671, 0.6672, 0.0552], ["Si", 0.3335, 0.9999, 0.0547], ["Si", 0.1663, 0.1658, 0.0549], ["Si", 0.3336, 0.5005, 0.0548], ["Si", 0.5003, 0.834, 0.0548], ["Si", 0.4999, 0.3337, 0.055], ["Si", 0.6668, 0.6667, 0.0545], ["Si", 0.8333, 0.001, 0.0545], ["Si", 0.6667, 0.1666, 0.0547], ["Si", 0.8342, 0.4999, 0.0549], ["Si", 0.999, 0.8326, 0.0548], ["Si", 0.0001, 0.3335, 0.0552], ["C", 0.1667, 0.5, 0.0687], ["C", 0.3333, 0.8333, 0.0687], ["C", 0.1667, 1.0, 0.0687], ["C", 0.3333, 0.3333, 0.0687], ["C", 0.5, 0.6667, 0.0687], ["C", 0.5, 0.1667, 0.0687], ["C", 0.6667, 0.5, 0.0687], ["C", 0.8333, 0.8333, 0.0687], ["C", 0.6667, 1.0, 0.0687], ["C", 0.8333, 0.3333, 0.0687], ["C", 0.0, 0.6667, 0.0687], ["C", 0.0, 0.1667, 0.0687], ["Si", 0.1667, 0.5, 0.1101], ["Si", 0.3333, 0.8333, 0.1101], ["Si", 0.1667, 1.0, 0.1101], ["Si", 0.3333, 0.3333, 0.1101], ["Si", 0.5, 0.6667, 0.1101], ["Si", 0.5, 0.1667, 0.1101], ["Si", 0.6667, 0.5, 0.1101], ["Si", 0.8333, 0.8333, 0.1101], ["Si", 0.6667, 1.0, 0.1101], ["Si", 0.8333, 0.3333, 0.1101], ["Si", 0.0, 0.6667, 0.1101], ["Si", 0.0, 0.1667, 0.1101], ["C", 0.1667, 0.6667, 0.1239], ["C", 0.3333, 0.0, 0.1239], ["C", 0.1667, 0.1667, 0.1239], ["C", 0.3333, 0.5, 0.1239], ["C", 0.5, 0.8333, 0.1239], ["C", 0.5, 0.3333, 0.1239], ["C", 0.6667, 0.6667, 0.1239], ["C", 0.8333, 0.0, 0.1239], ["C", 0.6667, 0.1667, 0.1239], ["C", 0.8333, 0.5, 0.1239], ["C", 0.0, 0.8333, 0.1239], ["C", 0.0, 0.3333, 0.1239], ["Si", 0.1667, 0.6667, 0.1651], ["Si", 0.3333, 0.0, 0.1651], ["Si", 0.1667, 0.1667, 0.1651], ["Si", 0.3333, 0.5, 0.1651], ["Si", 0.5, 0.8333, 0.1651], ["Si", 0.5, 0.3333, 0.1651], ["Si", 0.6667, 0.6667, 0.1651], ["Si", 0.8333, 0.0, 0.1651], ["Si", 0.6667, 0.1667, 0.1651], ["Si", 0.8333, 0.5, 0.1651], ["Si", 0.0, 0.8333, 0.1651], ["Si", 0.0, 0.3333, 0.1651], ["C", 1.0, 0.5, 0.1788], ["C", 0.1667, 0.8333, 0.1788], ["C", 0.0, 0.0, 0.1788], ["C", 0.1667, 0.3333, 0.1788], ["C", 0.3333, 0.6667, 0.1788], ["C", 0.3333, 0.1667, 0.1788], ["C", 0.5, 0.5, 0.1788], ["C", 0.6667, 0.8333, 0.1788], ["C", 0.5, 1.0, 0.1788], ["C", 0.6667, 0.3333, 0.1788], ["C", 0.8333, 0.6667, 0.1788], ["C", 0.8333, 0.1667, 0.1788], ["Si", 1.0, 0.5, 0.2202], ["Si", 0.1667, 0.8333, 0.2202], ["Si", 0.0, 0.0, 0.2202], ["Si", 0.1667, 0.3333, 0.2202], ["Si", 0.3333, 0.6667, 0.2202], ["Si", 0.3333, 0.1667, 0.2202], ["Si", 0.5, 0.5, 0.2202], ["Si", 0.6667, 0.8333, 0.2202], ["Si", 0.5, 1.0, 0.2202], ["Si", 0.6667, 0.3333, 0.2202], ["Si", 0.8333, 0.6667, 0.2202], ["Si", 0.8333, 0.1667, 0.2202], ["C", 0.1667, 0.6667, 0.234], ["C", 0.3333, 0.0, 0.234], ["C", 0.1667, 0.1667, 0.234], ["C", 0.3333, 0.5, 0.234], ["C", 0.5, 0.8333, 0.234], ["C", 0.5, 0.3333, 0.234], ["C", 0.6667, 0.6667, 0.234], ["C", 0.8333, 0.0, 0.234], ["C", 0.6667, 0.1667, 0.234], ["C", 0.8333, 0.5, 0.234], ["C", 0.0, 0.8333, 0.234], ["C", 0.0, 0.3333, 0.234], ["H", 0.1667, 0.6667, 0.2574], ["H", 0.3333, 0.0, 0.2574], ["H", 0.1667, 0.1667, 0.2574], ["H", 0.3333, 0.5, 0.2574], ["H", 0.5, 0.8333, 0.2574], ["H", 0.5, 0.3333, 0.2574], ["H", 0.6667, 0.6667, 0.2574], ["H", 0.8333, 0.0, 0.2574], ["H", 0.6667, 0.1667, 0.2574], ["H", 0.8333, 0.5, 0.2574], ["H", 0.0, 0.8333, 0.2574], ["H", 0.0, 0.3333, 0.2574], ["Y", 0.3303, 0.3612, 0.7368], ["O", 0.2183, 0.7803, 0.8563], ["O", 0.2854, 0.341, 0.9104], ["O", 0.1812, 0.0375, 0.6938], ["O", 0.3795, 0.6998, 0.6329], ["Y", 0.6055, 0.2622, 0.7327], ["Y", 0.9012, 0.059, 0.7366], ["O", 0.5823, 0.184, 0.8103], ["O", 0.5049, 0.7323, 0.7006], ["O", 0.1526, 0.8244, 0.964], ["Y", 0.568, 0.677, 0.931], ["Y", 0.0385, 0.539, 0.8676], ["O", 0.1626, 0.3211, 0.965], ["O", 0.1923, 0.9724, 0.8106], ["O", 0.5791, 0.5136, 0.8988], ["O", 0.9828, 0.4791, 0.6386], ["O", 0.5753, 0.0, 0.8707], ["Y", 0.8033, 0.28, 0.6638], ["O", 0.9882, 0.9935, 0.6363], ["O", 0.2471, 0.8006, 0.759], ["O", 0.2345, 0.5083, 0.8577], ["O", 0.3962, 0.7182, 0.9101], ["Y", 0.8529, 0.4397, 0.9333], ["Y", 0.5035, 0.3733, 0.6679], ["Y", 0.5129, 0.336, 0.9317], ["O", 0.8105, 0.6771, 0.6348], ["Y", 0.2106, 0.9717, 0.7374], ["O", 0.8293, 0.3953, 0.8495], ["O", 0.8211, 0.8715, 0.7044], ["O", 0.6645, 0.8481, 0.7627], ["Y", 0.6143, 0.2137, 0.8622], ["O", 0.3424, 0.1739, 0.9635], ["Y", 0.6433, 0.6906, 0.7276], ["O", 0.381, 0.1917, 0.7551], ["Ba", 0.0983, 0.3313, 0.8095], ["O", 0.9911, 0.988, 0.9634], ["O", 0.3106, 0.8687, 0.7037], ["O", 0.5162, 0.0016, 0.6352], ["Y", 0.1837, 0.9649, 0.8629], ["O", 0.4999, 0.9996, 0.9627], ["Y", 0.388, 0.4268, 0.8654], ["O", 0.6525, 0.273, 0.9085], ["O", 0.184, 0.974, 0.9117], ["Y", 0.2308, 0.7777, 0.8052], ["O", 0.0295, 0.508, 0.9644], ["Ba", 0.0739, 0.5048, 0.7434], ["O", 0.7801, 0.8155, 0.9084], ["Y", 0.4467, 0.8349, 0.7353], ["O", 0.3902, 0.401, 0.8127], ["O", 0.179, 0.8442, 0.6368], ["O", 0.4989, 0.4993, 0.9628], ["O", 0.0111, 0.9474, 0.7562], ["Y", 0.168, 0.1516, 0.9376], ["Ba", 0.7289, 0.0487, 0.9223], ["Y", 0.3844, 0.1923, 0.8055], ["O", 0.333, 0.6758, 0.9639], ["O", 0.577, 0.2092, 0.6869], ["O", 0.9307, 0.203, 0.6944], ["O", 0.8201, 0.4117, 0.7458], ["Y", 0.5303, 0.6454, 0.8003], ["Ba", 0.6634, 0.8562, 0.6561], ["O", 0.3408, 0.1794, 0.6377], ["O", 0.8288, 0.6435, 0.9631], ["O", 0.5994, 0.0606, 0.7491], ["O", 0.8229, 0.144, 0.6338], ["Y", 0.6481, 0.0207, 0.7933], ["O", 0.3843, 0.1971, 0.8565], ["Ba", 0.9742, 0.773, 0.6743], ["Ba", 0.794, 0.469, 0.7991], ["O", 0.754, 0.6864, 0.8062], ["Y", 0.4289, 0.771, 0.8621], ["O", 0.1044, 0.2797, 0.7518], ["O", 0.6656, 0.8404, 0.9638], ["O", 0.1627, 0.3349, 0.6352], ["O", 0.419, 0.5792, 0.7558], ["Ba", 0.2455, 0.5539, 0.671], ["Y", 0.1997, 0.4849, 0.9329], ["O", 0.0679, 0.5546, 0.8012], ["O", 0.2993, 0.3516, 0.69], ["Y", 0.9615, 0.8043, 0.9321], ["Y", 0.936, 0.908, 0.8024], ["O", 0.8424, 0.1999, 0.9636], ["O", 0.0108, 0.415, 0.9069], ["O", 0.5045, 0.5174, 0.6354], ["O", 0.961, 0.8861, 0.8514], ["O", 0.5524, 0.6585, 0.8515], ["O", 0.6662, 0.3416, 0.6358], ["Y", 0.3592, 0.0059, 0.6657], ["Y", 0.0994, 0.1688, 0.6693], ["O", 0.6643, 0.3443, 0.9649], ["O", 0.873, 0.0766, 0.7987], ["O", 0.9266, 0.6352, 0.8991], ["O", 0.5735, 0.4572, 0.7161], ["Y", 0.3281, 0.8606, 0.9362], ["Y", 0.7665, 0.6931, 0.8696], ["O", 0.455, 0.8105, 0.8107]]}, "structure_after_r2scan": {"lattice_angstrom": [[9.228, 5.328, 0.0], [-9.228, 5.328, 0.0], [0.0, 0.0, 45.742]], "sites_fractional": [["Si", 0.9973, 0.4958, 0.6027], ["Si", 0.1712, 0.8342, 0.601], ["Si", 0.0021, 0.9961, 0.6007], ["Si", 0.1661, 0.3327, 0.5999], ["Si", 0.3404, 0.6705, 0.599], ["Si", 0.3354, 0.1687, 0.6016], ["Si", 0.4978, 0.5012, 0.6004], ["Si", 0.667, 0.8334, 0.5877], ["Si", 0.5067, 0.0044, 0.6], ["Si", 0.6682, 0.3365, 0.6002], ["Si", 0.8329, 0.668, 0.6007], ["Si", 0.8331, 0.1632, 0.5982], ["C", 0.1671, 0.6646, 0.5875], ["C", 0.3369, 0.0022, 0.5868], ["C", 0.1675, 0.1654, 0.5867], ["C", 0.3331, 0.5, 0.5856], ["C", 0.5023, 0.8379, 0.5836], ["C", 0.5003, 0.3349, 0.5866], ["C", 0.6656, 0.6651, 0.5849], ["C", 0.8372, 0.999, 0.5845], ["C", 0.6694, 0.1699, 0.5854], ["C", 0.835, 0.5022, 0.5867], ["C", 0.0024, 0.8319, 0.5864], ["C", 0.9995, 0.3324, 0.5861], ["Si", 0.1655, 0.6652, 0.5453], ["Si", 0.334, 0.0011, 0.545], ["Si", 0.1674, 0.166, 0.545], ["Si", 0.3325, 0.499, 0.5445], ["Si", 0.4991, 0.8343, 0.5426], ["Si", 0.4992, 0.333, 0.5449], ["Si", 0.6662, 0.6648, 0.5431], ["Si", 0.8354, 0.001, 0.5428], ["Si", 0.6669, 0.1681, 0.5444], ["Si", 0.8346, 0.5006, 0.5451], ["Si", 0.0012, 0.8329, 0.5449], ["Si", 0.9999, 0.3342, 0.5447], ["C", 0.1667, 0.5, 0.5304], ["C", 0.3333, 0.8333, 0.5304], ["C", 0.1667, 1.0, 0.5304], ["C", 0.3333, 0.3333, 0.5304], ["C", 0.5, 0.6667, 0.5304], ["C", 0.5, 0.1667, 0.5304], ["C", 0.6667, 0.5, 0.5304], ["C", 0.8333, 0.8333, 0.5304], ["C", 0.6667, 1.0, 0.5304], ["C", 0.8333, 0.3333, 0.5304], ["C", 0.0, 0.6667, 0.5304], ["C", 0.0, 0.1667, 0.5304], ["Si", 0.1667, 0.5, 0.489], ["Si", 0.3333, 0.8333, 0.489], ["Si", 0.1667, 1.0, 0.489], ["Si", 0.3333, 0.3333, 0.489], ["Si", 0.5, 0.6667, 0.489], ["Si", 0.5, 0.1667, 0.489], ["Si", 0.6667, 0.5, 0.489], ["Si", 0.8333, 0.8333, 0.489], ["Si", 0.6667, 1.0, 0.489], ["Si", 0.8333, 0.3333, 0.489], ["Si", 0.0, 0.6667, 0.489], ["Si", 0.0, 0.1667, 0.489], ["C", 0.1667, 0.6667, 0.4752], ["C", 0.3333, 0.0, 0.4752], ["C", 0.1667, 0.1667, 0.4752], ["C", 0.3333, 0.5, 0.4752], ["C", 0.5, 0.8333, 0.4752], ["C", 0.5, 0.3333, 0.4752], ["C", 0.6667, 0.6667, 0.4752], ["C", 0.8333, 0.0, 0.4752], ["C", 0.6667, 0.1667, 0.4752], ["C", 0.8333, 0.5, 0.4752], ["C", 0.0, 0.8333, 0.4752], ["C", 0.0, 0.3333, 0.4752], ["Si", 0.1667, 0.6667, 0.434], ["Si", 0.3333, 0.0, 0.434], ["Si", 0.1667, 0.1667, 0.434], ["Si", 0.3333, 0.5, 0.434], ["Si", 0.5, 0.8333, 0.434], ["Si", 0.5, 0.3333, 0.434], ["Si", 0.6667, 0.6667, 0.434], ["Si", 0.8333, 0.0, 0.434], ["Si", 0.6667, 0.1667, 0.434], ["Si", 0.8333, 0.5, 0.434], ["Si", 0.0, 0.8333, 0.434], ["Si", 0.0, 0.3333, 0.434], ["C", 1.0, 0.5, 0.4203], ["C", 0.1667, 0.8333, 0.4203], ["C", 0.0, 0.0, 0.4203], ["C", 0.1667, 0.3333, 0.4203], ["C", 0.3333, 0.6667, 0.4203], ["C", 0.3333, 0.1667, 0.4203], ["C", 0.5, 0.5, 0.4203], ["C", 0.6667, 0.8333, 0.4203], ["C", 0.5, 1.0, 0.4203], ["C", 0.6667, 0.3333, 0.4203], ["C", 0.8333, 0.6667, 0.4203], ["C", 0.8333, 0.1667, 0.4203], ["Si", 1.0, 0.5, 0.3789], ["Si", 0.1667, 0.8333, 0.3789], ["Si", 0.0, 0.0, 0.3789], ["Si", 0.1667, 0.3333, 0.3789], ["Si", 0.3333, 0.6667, 0.3789], ["Si", 0.3333, 0.1667, 0.3789], ["Si", 0.5, 0.5, 0.3789], ["Si", 0.6667, 0.8333, 0.3789], ["Si", 0.5, 1.0, 0.3789], ["Si", 0.6667, 0.3333, 0.3789], ["Si", 0.8333, 0.6667, 0.3789], ["Si", 0.8333, 0.1667, 0.3789], ["C", 0.1667, 0.6667, 0.3651], ["C", 0.3333, 0.0, 0.3651], ["C", 0.1667, 0.1667, 0.3651], ["C", 0.3333, 0.5, 0.3651], ["C", 0.5, 0.8333, 0.3651], ["C", 0.5, 0.3333, 0.3651], ["C", 0.6667, 0.6667, 0.3651], ["C", 0.8333, 0.0, 0.3651], ["C", 0.6667, 0.1667, 0.3651], ["C", 0.8333, 0.5, 0.3651], ["C", 0.0, 0.8333, 0.3651], ["C", 0.0, 0.3333, 0.3651], ["H", 0.1667, 0.6667, 0.3417], ["H", 0.3333, 0.0, 0.3417], ["H", 0.1667, 0.1667, 0.3417], ["H", 0.3333, 0.5, 0.3417], ["H", 0.5, 0.8333, 0.3417], ["H", 0.5, 0.3333, 0.3417], ["H", 0.6667, 0.6667, 0.3417], ["H", 0.8333, 0.0, 0.3417], ["H", 0.6667, 0.1667, 0.3417], ["H", 0.8333, 0.5, 0.3417], ["H", 0.0, 0.8333, 0.3417], ["H", 0.0, 0.3333, 0.3417], ["Si", 0.0029, 0.5056, 0.0002], ["Si", 0.1667, 0.8324, 0.001], ["Si", 0.995, 0.9944, 0.9992], ["Si", 0.1636, 0.3298, 0.9995], ["Si", 0.3302, 0.6654, 0.0002], ["Si", 0.334, 0.1654, 0.0004], ["Si", 0.4959, 0.4965, 0.9993], ["Si", 0.6644, 0.8352, 0.9997], ["Si", 0.5015, 0.0012, 0.9995], ["Si", 0.6688, 0.3361, 0.0005], ["Si", 0.8257, 0.6625, 0.9998], ["Si", 0.835, 0.1733, 0.9979], ["C", 0.1677, 0.6682, 0.0147], ["C", 0.334, 0.0001, 0.0136], ["C", 0.1644, 0.1631, 0.0129], ["C", 0.3307, 0.4978, 0.0129], ["C", 0.498, 0.8332, 0.0135], ["C", 0.4995, 0.333, 0.0136], ["C", 0.6619, 0.6658, 0.0133], ["C", 0.8328, 0.003, 0.0123], ["C", 0.667, 0.1677, 0.013], ["C", 0.8337, 0.5013, 0.014], ["C", 0.9967, 0.8299, 0.0131], ["C", 0.0009, 0.3357, 0.0131], ["Si", 0.1668, 0.6668, 0.0554], ["Si", 0.3337, 0.0, 0.055], ["Si", 0.1659, 0.1658, 0.0547], ["Si", 0.3328, 0.4997, 0.0547], ["Si", 0.4995, 0.8333, 0.0548], ["Si", 0.5, 0.3334, 0.055], ["Si", 0.6654, 0.6662, 0.0547], ["Si", 0.8334, 0.001, 0.0543], ["Si", 0.6669, 0.1666, 0.0546], ["Si", 0.8337, 0.5004, 0.055], ["Si", 0.9991, 0.8324, 0.0548], ["Si", 1.0, 0.3335, 0.0546], ["C", 0.1667, 0.5, 0.0687], ["C", 0.3333, 0.8333, 0.0687], ["C", 0.1667, 1.0, 0.0687], ["C", 0.3333, 0.3333, 0.0687], ["C", 0.5, 0.6667, 0.0687], ["C", 0.5, 0.1667, 0.0687], ["C", 0.6667, 0.5, 0.0687], ["C", 0.8333, 0.8333, 0.0687], ["C", 0.6667, 1.0, 0.0687], ["C", 0.8333, 0.3333, 0.0687], ["C", 0.0, 0.6667, 0.0687], ["C", 0.0, 0.1667, 0.0687], ["Si", 0.1667, 0.5, 0.1101], ["Si", 0.3333, 0.8333, 0.1101], ["Si", 0.1667, 1.0, 0.1101], ["Si", 0.3333, 0.3333, 0.1101], ["Si", 0.5, 0.6667, 0.1101], ["Si", 0.5, 0.1667, 0.1101], ["Si", 0.6667, 0.5, 0.1101], ["Si", 0.8333, 0.8333, 0.1101], ["Si", 0.6667, 1.0, 0.1101], ["Si", 0.8333, 0.3333, 0.1101], ["Si", 0.0, 0.6667, 0.1101], ["Si", 0.0, 0.1667, 0.1101], ["C", 0.1667, 0.6667, 0.1239], ["C", 0.3333, 0.0, 0.1239], ["C", 0.1667, 0.1667, 0.1239], ["C", 0.3333, 0.5, 0.1239], ["C", 0.5, 0.8333, 0.1239], ["C", 0.5, 0.3333, 0.1239], ["C", 0.6667, 0.6667, 0.1239], ["C", 0.8333, 0.0, 0.1239], ["C", 0.6667, 0.1667, 0.1239], ["C", 0.8333, 0.5, 0.1239], ["C", 0.0, 0.8333, 0.1239], ["C", 0.0, 0.3333, 0.1239], ["Si", 0.1667, 0.6667, 0.1651], ["Si", 0.3333, 0.0, 0.1651], ["Si", 0.1667, 0.1667, 0.1651], ["Si", 0.3333, 0.5, 0.1651], ["Si", 0.5, 0.8333, 0.1651], ["Si", 0.5, 0.3333, 0.1651], ["Si", 0.6667, 0.6667, 0.1651], ["Si", 0.8333, 0.0, 0.1651], ["Si", 0.6667, 0.1667, 0.1651], ["Si", 0.8333, 0.5, 0.1651], ["Si", 0.0, 0.8333, 0.1651], ["Si", 0.0, 0.3333, 0.1651], ["C", 1.0, 0.5, 0.1788], ["C", 0.1667, 0.8333, 0.1788], ["C", 0.0, 0.0, 0.1788], ["C", 0.1667, 0.3333, 0.1788], ["C", 0.3333, 0.6667, 0.1788], ["C", 0.3333, 0.1667, 0.1788], ["C", 0.5, 0.5, 0.1788], ["C", 0.6667, 0.8333, 0.1788], ["C", 0.5, 1.0, 0.1788], ["C", 0.6667, 0.3333, 0.1788], ["C", 0.8333, 0.6667, 0.1788], ["C", 0.8333, 0.1667, 0.1788], ["Si", 1.0, 0.5, 0.2202], ["Si", 0.1667, 0.8333, 0.2202], ["Si", 0.0, 0.0, 0.2202], ["Si", 0.1667, 0.3333, 0.2202], ["Si", 0.3333, 0.6667, 0.2202], ["Si", 0.3333, 0.1667, 0.2202], ["Si", 0.5, 0.5, 0.2202], ["Si", 0.6667, 0.8333, 0.2202], ["Si", 0.5, 1.0, 0.2202], ["Si", 0.6667, 0.3333, 0.2202], ["Si", 0.8333, 0.6667, 0.2202], ["Si", 0.8333, 0.1667, 0.2202], ["C", 0.1667, 0.6667, 0.234], ["C", 0.3333, 0.0, 0.234], ["C", 0.1667, 0.1667, 0.234], ["C", 0.3333, 0.5, 0.234], ["C", 0.5, 0.8333, 0.234], ["C", 0.5, 0.3333, 0.234], ["C", 0.6667, 0.6667, 0.234], ["C", 0.8333, 0.0, 0.234], ["C", 0.6667, 0.1667, 0.234], ["C", 0.8333, 0.5, 0.234], ["C", 0.0, 0.8333, 0.234], ["C", 0.0, 0.3333, 0.234], ["H", 0.1667, 0.6667, 0.2574], ["H", 0.3333, 0.0, 0.2574], ["H", 0.1667, 0.1667, 0.2574], ["H", 0.3333, 0.5, 0.2574], ["H", 0.5, 0.8333, 0.2574], ["H", 0.5, 0.3333, 0.2574], ["H", 0.6667, 0.6667, 0.2574], ["H", 0.8333, 0.0, 0.2574], ["H", 0.6667, 0.1667, 0.2574], ["H", 0.8333, 0.5, 0.2574], ["H", 0.0, 0.8333, 0.2574], ["H", 0.0, 0.3333, 0.2574], ["Y", 0.3445, 0.359, 0.7364], ["O", 0.2458, 0.7658, 0.8582], ["O", 0.3037, 0.3228, 0.9096], ["O", 0.1912, 0.0285, 0.6961], ["O", 0.3819, 0.6999, 0.6329], ["Y", 0.5967, 0.2406, 0.7337], ["Y", 0.9207, 0.0413, 0.7331], ["O", 0.6117, 0.1848, 0.8117], ["O", 0.5141, 0.7099, 0.7013], ["O", 0.1731, 0.8321, 0.965], ["Y", 0.6245, 0.6679, 0.9344], ["Y", 0.0578, 0.5316, 0.8668], ["O", 0.1625, 0.3176, 0.9633], ["O", 0.2222, 0.9512, 0.81], ["O", 0.5974, 0.4902, 0.9007], ["O", 0.9818, 0.475, 0.6389], ["O", 0.5972, 0.9894, 0.8692], ["Y", 0.8018, 0.2686, 0.6625], ["O", 0.9917, 0.9895, 0.6362], ["O", 0.2186, 0.7399, 0.7584], ["O", 0.2703, 0.5055, 0.8603], ["O", 0.442, 0.7139, 0.9114], ["Y", 0.8631, 0.3851, 0.9334], ["Y", 0.512, 0.3687, 0.6676], ["Y", 0.5168, 0.3103, 0.9329], ["O", 0.8124, 0.6742, 0.6355], ["Y", 0.2306, 0.9543, 0.7389], ["O", 0.8105, 0.4369, 0.8552], ["O", 0.8357, 0.8512, 0.7033], ["O", 0.6924, 0.8994, 0.752], ["Y", 0.6218, 0.2019, 0.8629], ["O", 0.3388, 0.1663, 0.964], ["Y", 0.6621, 0.6871, 0.7306], ["O", 0.382, 0.1901, 0.7558], ["Ba", 0.1078, 0.3058, 0.8084], ["O", 0.9922, 0.9802, 0.963], ["O", 0.3103, 0.8455, 0.7029], ["O", 0.5204, 0.0027, 0.6352], ["Y", 0.1924, 0.9366, 0.8621], ["O", 0.5003, 0.9975, 0.9632], ["Y", 0.4102, 0.4093, 0.8661], ["O", 0.6513, 0.2355, 0.9098], ["O", 0.1869, 0.9637, 0.9102], ["Y", 0.2432, 0.7518, 0.8051], ["O", 0.0124, 0.5229, 0.9647], ["Ba", 0.0534, 0.4537, 0.7358], ["O", 0.8192, 0.7968, 0.9078], ["Y", 0.4386, 0.8031, 0.7355], ["O", 0.3944, 0.3742, 0.8135], ["O", 0.1829, 0.8431, 0.6366], ["O", 0.489, 0.4851, 0.9628], ["O", 0.0285, 0.9337, 0.7566], ["Y", 0.1655, 0.1354, 0.9364], ["Ba", 0.7312, 0.0174, 0.9216], ["Y", 0.4023, 0.1718, 0.805], ["O", 0.3207, 0.6624, 0.964], ["O", 0.5791, 0.1968, 0.6876], ["O", 0.9476, 0.2051, 0.6948], ["O", 0.8101, 0.3486, 0.7508], ["Y", 0.525, 0.6104, 0.8021], ["Ba", 0.6718, 0.8326, 0.6562], ["O", 0.3397, 0.1743, 0.6384], ["O", 0.8073, 0.6573, 0.9639], ["O", 0.5132, 0.0208, 0.7545], ["O", 0.8244, 0.1359, 0.6334], ["Y", 0.6528, 0.0104, 0.7913], ["O", 0.3964, 0.1741, 0.8562], ["Ba", 0.9861, 0.7574, 0.6742], ["Ba", 0.8114, 0.4677, 0.7997], ["O", 0.7411, 0.6728, 0.7881], ["Y", 0.4575, 0.7552, 0.8631], ["O", 0.1175, 0.2717, 0.7526], ["O", 0.66, 0.837, 0.9641], ["O", 0.165, 0.3312, 0.6353], ["O", 0.4345, 0.5807, 0.7567], ["Ba", 0.2562, 0.5491, 0.6704], ["Y", 0.2431, 0.4804, 0.9293], ["O", 0.0711, 0.53, 0.8139], ["O", 0.3106, 0.3448, 0.6901], ["Y", 0.9868, 0.7794, 0.9347], ["Y", 0.9327, 0.8807, 0.8003], ["O", 0.8402, 0.1949, 0.9622], ["O", 0.038, 0.3945, 0.9054], ["O", 0.5044, 0.5127, 0.6359], ["O", 0.9678, 0.8194, 0.8452], ["O", 0.5832, 0.6346, 0.8504], ["O", 0.6676, 0.3366, 0.636], ["Y", 0.363, 0.9961, 0.666], ["Y", 0.1169, 0.1628, 0.6678], ["O", 0.6777, 0.3491, 0.9648], ["O", 0.8745, 0.0492, 0.8023], ["O", 0.966, 0.6221, 0.9015], ["O", 0.5861, 0.4485, 0.7179], ["Y", 0.3421, 0.8429, 0.9372], ["Y", 0.7925, 0.6414, 0.8727], ["O", 0.4731, 0.7938, 0.8096]]}, "definitions": "The barrier for holes is the channel's valence edge less the insulator's, and that for electrons is the insulator's conduction edge less the channel's. By our own rule, the glass's valence edge passes over one filled level for every 20 anions, which in oxides usually puts it 0.2 to 0.7 eV under the highest, and with nitrogen can put it further. Its conduction edge passes over up to as many empty levels that are spread over fewer than ten atoms.", "run_times": ["r²SCAN and HSE06 on the channel's crystal (8 atoms): 8 s on 16 vCPUs (Intel Xeon).", "melt, quench and vibrations of the glass with PET-MAD, 6 runs (96 atoms): 862 to 2,388 s each on 4 vCPUs (AMD EPYC, Intel Xeon).", "r²SCAN relaxation of the glass in the DFT code, 6 runs (96 atoms): 106 to 555 s each on 16 vCPUs (AMD EPYC).", "levels of the glass in the DFT code, once with HSE06 and twice with dielectric-dependent PBE0, 6 runs (96 atoms): 224 to 591 s each on 16 vCPUs (AMD EPYC, Intel Xeon).", "melt and quench of the insulator on the channel with PET-MAD, 10 runs (264 atoms): 1,088 to 1,526 s each on 16 vCPUs (AMD EPYC).", "r²SCAN relaxation of the stack in the DFT code, 10 runs (360 atoms): 219 to 447 s each on 16 vCPUs (AMD EPYC)."]}